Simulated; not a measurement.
{"formula": "CuAg7Zn4", "space_group": "P-1", "property": "electric field gradients and quadrupole couplings", "method": {"name": "r²SCAN", "program": "dft", "known_error": "In our tests on 74 crystals, 83 quadrupole couplings of various elements lay typically 10% from the measured ones, and within 25% four times in five, though small ones can be far off."}, "notes": ["The gradients are for atoms at rest. Vzz is the tensor's principal value of largest size. A coupling is the size of eQVzz/h, for the isotope's tabulated quadrupole moment Q (Stone, IAEA, INDC(NDS)-0833, 2021). A site's number counts its element's sites in the structure's order."], "caution": "Some of these results are doubtful; see the notes after them.", "values": {"sites": {"Cu": {"Vzz_1e21_V_per_m2": 1.31, "asymmetry": 0.48, "Vzz_axis": "at 18° to its shortest bond (to Zn)", "isotope": "63Cu", "quadrupole_coupling_size_MHz": 6.96, "highest_NQR_line_MHz": 3.61}, "Ag1": {"Vzz_1e21_V_per_m2": 1.92, "asymmetry": 0.82}, "Ag2": {"Vzz_1e21_V_per_m2": 2.4, "asymmetry": 0.21}, "Ag3": {"Vzz_1e21_V_per_m2": -1.32, "asymmetry": 0.99}, "Ag4": {"Vzz_1e21_V_per_m2": 2.23, "asymmetry": 0.37}, "Zn1": {"Vzz_1e21_V_per_m2": -0.87, "asymmetry": 0.64, "isotope": "67Zn", "quadrupole_coupling_size_MHz": 2.57, "highest_NQR_line_MHz": 0.722}, "Zn2": {"Vzz_1e21_V_per_m2": -0.83, "asymmetry": 0.6, "isotope": "67Zn", "quadrupole_coupling_size_MHz": 2.44, "highest_NQR_line_MHz": 0.688}}}, "structure": {"cell": {"a": 5.042, "b": 5.501, "c": 7.126, "alpha": 73.23, "beta": 95.17, "gamma": 94.71}, "sites": [["Cu", "1a", 0, 0, 0], ["Ag", "1c", 0, 0.5, 0], ["Ag", "2i", 0.173, 0.9139, 0.6722], ["Ag", "2i", 0.3612, 0.3555, 0.3604], ["Ag", "2i", 0.4789, 0.2516, -0.0137], ["Zn", "2i", 0.1315, 0.4078, 0.6735], ["Zn", "2i", 0.3119, 0.873, 0.3151]], "relaxed_in": "r²SCAN", "starting_structure": "a calculated one from the Alexandria database"}, "ground_state": {"method": "r²SCAN", "program": "dft", "energy_above_hull_meV_per_atom": 42, "magnetic_order": "none"}, "notes_on_the_results": {"notes": ["At Cu, a coarser mesh of k-points changes the gradient by 10%.", "By Löwdin's projections, Cu's d orbitals hold 9.84 electrons, and dxy + dx²−y² − (dxz + dyz)/2 − dz² is +0.02, with z along the axis of Vzz. These counts move charge from anions to cations, so they compare only between sites with like neighbours, and to about 0.03 electron. A positive imbalance makes Vzz more positive, but uneven p orbitals, which aren't counted, often outweigh it.", "At Ag1, Ag2, Ag3, Ag4, Zn1 and Zn2, a coarser mesh of k-points may change the gradient by up to a quarter, or by 0.04 × 10²¹ V/m² where it is small.", "Where the asymmetry is near 1, Vzz's sign and axis say little.", "The remaining notes are on the crystal's structure and ground state.", "The crystal's relaxation moved far from the starting structure."]}, "run_times": {"this_property": ["r²SCAN single point with electric field gradients, 2 runs (12 atoms): 32 s (480 k-points) and 2.2 min (1,092 k-points) on 16 vCPUs (Intel Xeon).", "r²SCAN single point (12 atoms, 480 k-points): 34 s on 16 vCPUs (AMD EPYC).", "Together these used 53 vCPU-minutes."]}}